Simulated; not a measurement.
{"formula": "La2AgIn8", "space_group": "P4/mmm", "property": "Bader charges", "method": {"name": "r²SCAN, with Bader's analysis of the density", "program": "our DFT code", "known_error": "In our tests on over 100 crystals, our DFT code's and VASP's mean charges of an element differed by 0.01 e in the median, and by about 0.3 e at most, in perchlorates, where our DFT code's match a calculation with all the electrons."}, "notes": ["Sites are numbered by element in the order of the structure's list, and are given only where an element's atoms differ by 0.05 e or more.", "A Bader charge is not an oxidation state: in a salt it's usually smaller, and in an alloy it also counts how the atoms share the space.", "Our own script averages the atoms' charges, and gives any maximum of the density on a bond between two like atoms of a non-metal or metalloid to those atoms.", "Electrons between the atoms, as in an electride, count as an atom's unless the density has a maximum there."], "values": {"mean_charges_e": {"La": 1.24, "Ag": -0.56, "In": -0.24}, "charges_of_unlike_sites_e": {"In1": -0.42, "In2": -0.37, "In3": -0.08}, "mean_basin_volumes_Å3": {"La": 23.7, "Ag": 21.7, "In": 27.5}}, "structure": {"cell": {"a": 4.837, "c": 12.36}, "sites": [["La", "2g", 0, 0, 0.3106], ["Ag", "1a", 0, 0, 0], ["In", "2e", 0, 0.5, 0.5], ["In", "2h", 0.5, 0.5, 0.3075], ["In", "4i", 0, 0.5, 0.1256]], "relaxed_in": "r²SCAN", "starting_structure": "a calculated one from the Alexandria database"}, "ground_state": {"method": "r²SCAN", "program": "our DFT code", "energy_above_hull_meV_per_atom": 6, "magnetic_order": "none"}, "run_times": {"this_property": ["Our DFT code, r²SCAN single point with Bader charges (11 atoms, 300 k-points): 26 s on 4 vCPUs (AMD EPYC)."]}}